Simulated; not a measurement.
{"material": "amorphous Hf₀.₈Ca₀.₂O₁.₈ on 4H-SiC", "family": "amorphous insulators on GaN and silicon carbide", "design": {"channel": "4H-SiC", "host": "Hf", "guest": "Ca", "share": 0.2, "nitrogen": 0}, "what": "one periodic stack of amorphous Hf₀.₈Ca₀.₂O₁.₈ and 4H-SiC(0001), with two interfaces", "formula": "Ca7Hf28C120H24O75Si120", "method": "Quenched from the melt with the learned potential PET-MAD, and partly relaxed in r²SCAN with the channel's inner planes held. The barriers use this stack's line-up, HSE06 edges for the channel, and dielectric-dependent PBE0 edges for the vibrating glass. The channel is two mirrored halves, whose backs are capped with hydrogen and face each other across a gap.", "check_against_measurements": {"summary": "Barriers for holes were compared with 18 photoemission values from three groups, mostly of simple oxides on GaN. A change of insulator within one group's values was 0.63 eV off, against 1.03 eV for predicting no change, but among the metal oxides alone it was hardly better than predicting no change. Barriers for electrons failed the same check (1.6 eV off, no better than no change), and oxynitrides, the interface's own dipole and the other properties are unchecked.", "properties": {"barrier for holes": {"bar": "missed, with an error in a change of 0.63 eV, where 0.5 was allowed and predicting no change gives 1.03", "least_change_taken_as_resolved": "0.65 eV"}}, "failed": {"barrier for electrons": "an error in a change of 1.63 eV, against a bar of 0.50 and 1.60 for predicting no change"}}, "known_limit": "Against 12 measured cases on GaN and SiC, ten of this method's conduction edges were within about 0.8 eV, as often high as low. MgO's was about 3 eV too low, and that of an oxide of Al and Ti 1.5 eV too high. So a change in the barrier for electrons between insulators was no better than predicting none.", "caveats": ["By our own rule, a cell is partly crystallised if its cations' strongest Bragg peak is over half a perfect crystal's. Glassy ones have 0.15 to 0.4 of it, and some lie between.", "The hybrid's gaps of these glasses can miss those of real films by about 2 eV either way. Silica's is 9.9 eV against a measured 8.9 (Afanas'ev and Stesmans, 2000), and MgO's barriers on GaN are 2.3 eV for holes and 0.1 for electrons, against a measured 1.2 and 2.8 (Supardan and colleagues, 2019)."], "against_photoemission": "This very pair wasn't compared. In the check's HfO₂ on 4H-SiC, the insulator's conduction edge over the channel's valence edge is 0.23 eV above one group's measured value, and the barrier for holes is 0.57 eV above one group's measured value. This design may miss by another amount.", "quench_ps": 13.8, "partly_crystallised": false, "strongest_bragg_peak_of_the_cations": 0.283, "barriers_ev": {"electrons": 0.704, "holes": 2.395}, "r2scan_gap_at_one_k_point_ev": 3.045, "largest_force_left_ev_angstrom": 0.104, "structure_from_learned_potential": {"lattice_angstrom": [[9.228, 5.328, 0.0], [-9.228, 5.328, 0.0], [0.0, 0.0, 44.121]], "sites_fractional": [["Si", 0.9982, 0.5067, 0.6223], ["Si", 0.1671, 0.8377, 0.6211], ["Si", 0.0006, 0.0049, 0.621], ["Si", 0.1648, 0.3354, 0.6215], ["Si", 0.3363, 0.6713, 0.6224], ["Si", 0.3336, 0.1716, 0.6206], ["Si", 0.4994, 0.5031, 0.6212], ["Si", 0.6649, 0.8365, 0.6212], ["Si", 0.5005, 0.0051, 0.6208], ["Si", 0.6661, 0.3382, 0.6212], ["Si", 0.8317, 0.6706, 0.6208], ["Si", 0.8323, 0.1709, 0.6218], ["C", 0.168, 0.6701, 0.6079], ["C", 0.334, 0.0044, 0.6067], ["C", 0.1665, 0.1694, 0.6067], ["C", 0.3324, 0.5027, 0.6076], ["C", 0.5007, 0.8382, 0.607], ["C", 0.4999, 0.3367, 0.6067], ["C", 0.6655, 0.6705, 0.6069], ["C", 0.8329, 0.0033, 0.6074], ["C", 0.6666, 0.1714, 0.607], ["C", 0.8315, 0.5039, 0.6069], ["C", 0.9993, 0.8367, 0.6071], ["C", 0.9989, 0.3381, 0.6079], ["Si", 0.167, 0.667, 0.5647], ["Si", 0.3336, 0.0007, 0.564], ["Si", 0.1666, 0.1669, 0.564], ["Si", 0.3329, 0.5004, 0.5645], ["Si", 0.5001, 0.8341, 0.5642], ["Si", 0.5, 0.3337, 0.564], ["Si", 0.6663, 0.6672, 0.5641], ["Si", 0.8331, 0.0005, 0.5643], ["Si", 0.6667, 0.1675, 0.5642], ["Si", 0.8329, 0.5005, 0.5642], ["Si", 0.9998, 0.8338, 0.5642], ["Si", 0.9997, 0.3343, 0.5647], ["C", 0.1667, 0.5, 0.5499], ["C", 0.3333, 0.8333, 0.5499], ["C", 0.1667, 1.0, 0.5499], ["C", 0.3333, 0.3333, 0.5499], ["C", 0.5, 0.6667, 0.5499], ["C", 0.5, 0.1667, 0.5499], ["C", 0.6667, 0.5, 0.5499], ["C", 0.8333, 0.8333, 0.5499], ["C", 0.6667, 1.0, 0.5499], ["C", 0.8333, 0.3333, 0.5499], ["C", 0.0, 0.6667, 0.5499], ["C", 0.0, 0.1667, 0.5499], ["Si", 0.1667, 0.5, 0.507], ["Si", 0.3333, 0.8333, 0.507], ["Si", 0.1667, 1.0, 0.507], ["Si", 0.3333, 0.3333, 0.507], ["Si", 0.5, 0.6667, 0.507], ["Si", 0.5, 0.1667, 0.507], ["Si", 0.6667, 0.5, 0.507], ["Si", 0.8333, 0.8333, 0.507], ["Si", 0.6667, 1.0, 0.507], ["Si", 0.8333, 0.3333, 0.507], ["Si", 0.0, 0.6667, 0.507], ["Si", 0.0, 0.1667, 0.507], ["C", 0.1667, 0.6667, 0.4927], ["C", 0.3333, 0.0, 0.4927], ["C", 0.1667, 0.1667, 0.4927], ["C", 0.3333, 0.5, 0.4927], ["C", 0.5, 0.8333, 0.4927], ["C", 0.5, 0.3333, 0.4927], ["C", 0.6667, 0.6667, 0.4927], ["C", 0.8333, 0.0, 0.4927], ["C", 0.6667, 0.1667, 0.4927], ["C", 0.8333, 0.5, 0.4927], ["C", 0.0, 0.8333, 0.4927], ["C", 0.0, 0.3333, 0.4927], ["Si", 0.1667, 0.6667, 0.4499], ["Si", 0.3333, 0.0, 0.4499], ["Si", 0.1667, 0.1667, 0.4499], ["Si", 0.3333, 0.5, 0.4499], ["Si", 0.5, 0.8333, 0.4499], ["Si", 0.5, 0.3333, 0.4499], ["Si", 0.6667, 0.6667, 0.4499], ["Si", 0.8333, 0.0, 0.4499], ["Si", 0.6667, 0.1667, 0.4499], ["Si", 0.8333, 0.5, 0.4499], ["Si", 0.0, 0.8333, 0.4499], ["Si", 0.0, 0.3333, 0.4499], ["C", 1.0, 0.5, 0.4358], ["C", 0.1667, 0.8333, 0.4358], ["C", 0.0, 0.0, 0.4358], ["C", 0.1667, 0.3333, 0.4358], ["C", 0.3333, 0.6667, 0.4358], ["C", 0.3333, 0.1667, 0.4358], ["C", 0.5, 0.5, 0.4358], ["C", 0.6667, 0.8333, 0.4358], ["C", 0.5, 1.0, 0.4358], ["C", 0.6667, 0.3333, 0.4358], ["C", 0.8333, 0.6667, 0.4358], ["C", 0.8333, 0.1667, 0.4358], ["Si", 1.0, 0.5, 0.3928], ["Si", 0.1667, 0.8333, 0.3928], ["Si", 0.0, 0.0, 0.3928], ["Si", 0.1667, 0.3333, 0.3928], ["Si", 0.3333, 0.6667, 0.3928], ["Si", 0.3333, 0.1667, 0.3928], ["Si", 0.5, 0.5, 0.3928], ["Si", 0.6667, 0.8333, 0.3928], ["Si", 0.5, 1.0, 0.3928], ["Si", 0.6667, 0.3333, 0.3928], ["Si", 0.8333, 0.6667, 0.3928], ["Si", 0.8333, 0.1667, 0.3928], ["C", 0.1667, 0.6667, 0.3786], ["C", 0.3333, 0.0, 0.3786], ["C", 0.1667, 0.1667, 0.3786], ["C", 0.3333, 0.5, 0.3786], ["C", 0.5, 0.8333, 0.3786], ["C", 0.5, 0.3333, 0.3786], ["C", 0.6667, 0.6667, 0.3786], ["C", 0.8333, 0.0, 0.3786], ["C", 0.6667, 0.1667, 0.3786], ["C", 0.8333, 0.5, 0.3786], ["C", 0.0, 0.8333, 0.3786], ["C", 0.0, 0.3333, 0.3786], ["H", 0.1667, 0.6667, 0.3543], ["H", 0.3333, 0.0, 0.3543], ["H", 0.1667, 0.1667, 0.3543], ["H", 0.3333, 0.5, 0.3543], ["H", 0.5, 0.8333, 0.3543], ["H", 0.5, 0.3333, 0.3543], ["H", 0.6667, 0.6667, 0.3543], ["H", 0.8333, 0.0, 0.3543], ["H", 0.6667, 0.1667, 0.3543], ["H", 0.8333, 0.5, 0.3543], ["H", 0.0, 0.8333, 0.3543], ["H", 0.0, 0.3333, 0.3543], ["Si", 0.0024, 0.5053, 0.9988], ["Si", 0.163, 0.8317, 0.0005], ["Si", 0.0002, 0.0046, 0.9997], ["Si", 0.1708, 0.3371, 0.9977], ["Si", 0.3382, 0.6721, 0.9983], ["Si", 0.3318, 0.1618, 0.0003], ["Si", 0.5014, 0.5003, 0.0016], ["Si", 0.6713, 0.8367, 0.0007], ["Si", 0.5001, 0.004, 0.9996], ["Si", 0.6695, 0.335, 0.9999], ["Si", 0.8324, 0.6689, 0.0005], ["Si", 0.8303, 0.1661, 1.0], ["C", 0.1683, 0.6681, 0.0138], ["C", 0.3316, 0.997, 0.0144], ["C", 0.1684, 0.1693, 0.0135], ["C", 0.3348, 0.5029, 0.0138], ["C", 0.5039, 0.8385, 0.0132], ["C", 0.4997, 0.3311, 0.0139], ["C", 0.6674, 0.6684, 0.0149], ["C", 0.8346, 0.0032, 0.0148], ["C", 0.6662, 0.1679, 0.0145], ["C", 0.835, 0.503, 0.0138], ["C", 0.9988, 0.8358, 0.014], ["C", 0.0005, 0.3353, 0.012], ["Si", 0.167, 0.6667, 0.0567], ["Si", 0.333, 0.9992, 0.0572], ["Si", 0.167, 0.1675, 0.0566], ["Si", 0.3331, 0.5004, 0.0566], ["Si", 0.5006, 0.8343, 0.0566], ["Si", 0.4997, 0.3326, 0.057], ["Si", 0.6669, 0.6671, 0.0574], ["Si", 0.8335, 0.0007, 0.0573], ["Si", 0.6665, 0.1666, 0.0572], ["Si", 0.8339, 0.5005, 0.0569], ["Si", 0.9998, 0.8339, 0.057], ["Si", 0.0003, 0.3339, 0.0561], ["C", 0.1667, 0.5, 0.0712], ["C", 0.3333, 0.8333, 0.0712], ["C", 0.1667, 1.0, 0.0712], ["C", 0.3333, 0.3333, 0.0712], ["C", 0.5, 0.6667, 0.0712], ["C", 0.5, 0.1667, 0.0712], ["C", 0.6667, 0.5, 0.0712], ["C", 0.8333, 0.8333, 0.0712], ["C", 0.6667, 1.0, 0.0712], ["C", 0.8333, 0.3333, 0.0712], ["C", 0.0, 0.6667, 0.0712], ["C", 0.0, 0.1667, 0.0712], ["Si", 0.1667, 0.5, 0.1141], ["Si", 0.3333, 0.8333, 0.1141], ["Si", 0.1667, 1.0, 0.1141], ["Si", 0.3333, 0.3333, 0.1141], ["Si", 0.5, 0.6667, 0.1141], ["Si", 0.5, 0.1667, 0.1141], ["Si", 0.6667, 0.5, 0.1141], ["Si", 0.8333, 0.8333, 0.1141], ["Si", 0.6667, 1.0, 0.1141], ["Si", 0.8333, 0.3333, 0.1141], ["Si", 0.0, 0.6667, 0.1141], ["Si", 0.0, 0.1667, 0.1141], ["C", 0.1667, 0.6667, 0.1284], ["C", 0.3333, 0.0, 0.1284], ["C", 0.1667, 0.1667, 0.1284], ["C", 0.3333, 0.5, 0.1284], ["C", 0.5, 0.8333, 0.1284], ["C", 0.5, 0.3333, 0.1284], ["C", 0.6667, 0.6667, 0.1284], ["C", 0.8333, 0.0, 0.1284], ["C", 0.6667, 0.1667, 0.1284], ["C", 0.8333, 0.5, 0.1284], ["C", 0.0, 0.8333, 0.1284], ["C", 0.0, 0.3333, 0.1284], ["Si", 0.1667, 0.6667, 0.1712], ["Si", 0.3333, 0.0, 0.1712], ["Si", 0.1667, 0.1667, 0.1712], ["Si", 0.3333, 0.5, 0.1712], ["Si", 0.5, 0.8333, 0.1712], ["Si", 0.5, 0.3333, 0.1712], ["Si", 0.6667, 0.6667, 0.1712], ["Si", 0.8333, 0.0, 0.1712], ["Si", 0.6667, 0.1667, 0.1712], ["Si", 0.8333, 0.5, 0.1712], ["Si", 0.0, 0.8333, 0.1712], ["Si", 0.0, 0.3333, 0.1712], ["C", 1.0, 0.5, 0.1853], ["C", 0.1667, 0.8333, 0.1853], ["C", 0.0, 0.0, 0.1853], ["C", 0.1667, 0.3333, 0.1853], ["C", 0.3333, 0.6667, 0.1853], ["C", 0.3333, 0.1667, 0.1853], ["C", 0.5, 0.5, 0.1853], ["C", 0.6667, 0.8333, 0.1853], ["C", 0.5, 1.0, 0.1853], ["C", 0.6667, 0.3333, 0.1853], ["C", 0.8333, 0.6667, 0.1853], ["C", 0.8333, 0.1667, 0.1853], ["Si", 1.0, 0.5, 0.2283], ["Si", 0.1667, 0.8333, 0.2283], ["Si", 0.0, 0.0, 0.2283], ["Si", 0.1667, 0.3333, 0.2283], ["Si", 0.3333, 0.6667, 0.2283], ["Si", 0.3333, 0.1667, 0.2283], ["Si", 0.5, 0.5, 0.2283], ["Si", 0.6667, 0.8333, 0.2283], ["Si", 0.5, 1.0, 0.2283], ["Si", 0.6667, 0.3333, 0.2283], ["Si", 0.8333, 0.6667, 0.2283], ["Si", 0.8333, 0.1667, 0.2283], ["C", 0.1667, 0.6667, 0.2426], ["C", 0.3333, 0.0, 0.2426], ["C", 0.1667, 0.1667, 0.2426], ["C", 0.3333, 0.5, 0.2426], ["C", 0.5, 0.8333, 0.2426], ["C", 0.5, 0.3333, 0.2426], ["C", 0.6667, 0.6667, 0.2426], ["C", 0.8333, 0.0, 0.2426], ["C", 0.6667, 0.1667, 0.2426], ["C", 0.8333, 0.5, 0.2426], ["C", 0.0, 0.8333, 0.2426], ["C", 0.0, 0.3333, 0.2426], ["H", 0.1667, 0.6667, 0.2668], ["H", 0.3333, 0.0, 0.2668], ["H", 0.1667, 0.1667, 0.2668], ["H", 0.3333, 0.5, 0.2668], ["H", 0.5, 0.8333, 0.2668], ["H", 0.5, 0.3333, 0.2668], ["H", 0.6667, 0.6667, 0.2668], ["H", 0.8333, 0.0, 0.2668], ["H", 0.6667, 0.1667, 0.2668], ["H", 0.8333, 0.5, 0.2668], ["H", 0.0, 0.8333, 0.2668], ["H", 0.0, 0.3333, 0.2668], ["O", 0.6816, 0.3301, 0.9631], ["O", 0.8115, 0.1614, 0.9053], ["O", 0.922, 0.4519, 0.7874], ["Ca", 0.7309, 0.2282, 0.804], ["Hf", 0.3127, 1.0, 0.6867], ["Hf", 0.8337, 0.8464, 0.687], ["O", 0.1811, 0.0439, 0.7112], ["O", 0.9815, 0.0107, 0.8405], ["Hf", 0.1355, 0.101, 0.8725], ["Ca", 0.349, 0.3193, 0.9331], ["Hf", 0.8857, 0.5647, 0.6922], ["O", 0.8537, 0.6371, 0.8456], ["O", 0.3463, 0.6838, 0.962], ["O", 0.6029, 0.2948, 0.904], ["O", 0.9291, 0.0201, 0.7157], ["O", 0.155, 0.8438, 0.7572], ["O", 0.8281, 0.669, 0.9626], ["O", 0.9847, 0.5234, 0.6586], ["O", 0.5469, 0.4225, 0.8511], ["Hf", 0.899, 0.6194, 0.8028], ["Hf", 0.5109, 0.8423, 0.8838], ["O", 0.8085, 0.1926, 0.7569], ["O", 0.6623, 0.3398, 0.6592], ["Ca", 0.2845, 0.9567, 0.7999], ["Ca", 0.3512, 0.4842, 0.8639], ["Hf", 0.676, 0.1661, 0.6885], ["O", 0.5016, 0.0135, 0.6587], ["O", 0.6905, 0.8374, 0.9631], ["O", 0.614, 0.7541, 0.7762], ["O", 0.808, 0.1477, 0.9624], ["O", 0.41, 0.8827, 0.8458], ["O", 0.6808, 0.4892, 0.7924], ["Hf", 0.7307, 0.4609, 0.8751], ["Hf", 0.8512, 0.014, 0.9328], ["Hf", 0.3036, 0.9767, 0.9334], ["O", 0.1548, 0.3169, 0.658], ["O", 0.3775, 0.8222, 0.7781], ["O", 0.3361, 0.5835, 0.819], ["Hf", 0.2428, 0.7324, 0.743], ["Ca", 0.8121, 0.8157, 0.8655], ["O", 0.15, 0.8293, 0.9626], ["O", 0.9896, 0.0118, 0.9629], ["O", 0.2044, 0.9527, 0.854], ["O", 0.1739, 0.855, 0.6577], ["O", 0.4983, 0.176, 0.7051], ["Hf", 0.1164, 0.1862, 0.6927], ["O", 0.9333, 0.7664, 0.7116], ["O", 0.0956, 0.5224, 0.856], ["O", 0.7801, 0.6345, 0.9063], ["Hf", 0.6609, 0.6142, 0.7548], ["O", 0.0097, 0.5267, 0.9611], ["O", 0.8145, 0.3547, 0.7092], ["O", 0.265, 0.2466, 0.8349], ["O", 0.4627, 0.5445, 0.909], ["Hf", 0.2819, 0.4364, 0.7455], ["O", 0.8723, 0.7371, 0.7708], ["Hf", 0.9582, 0.3874, 0.7426], ["O", 0.1162, 0.6998, 0.8162], ["O", 0.3167, 0.6853, 0.8887], ["O", 0.4898, 0.1828, 0.8105], ["O", 0.3261, 0.1393, 0.963], ["Hf", 0.9638, 0.6455, 0.9317], ["O", 0.9816, 0.276, 0.8281], ["O", 0.9173, 0.4792, 0.9019], ["Hf", 0.5018, 0.794, 0.8086], ["O", 0.831, 0.679, 0.6584], ["O", 0.337, 0.1767, 0.6585], ["O", 0.1644, 0.3375, 0.7847], ["Hf", 0.6359, 0.6567, 0.9341], ["Hf", 0.0656, 0.1424, 0.8045], ["O", 0.1388, 0.7877, 0.9063], ["O", 0.4539, 0.4475, 0.7676], ["O", 0.0824, 0.316, 0.7228], ["O", 0.6673, 0.7644, 0.7186], ["Hf", 0.4673, 0.3502, 0.8093], ["O", 0.638, 0.9911, 0.7133], ["O", 0.9695, 0.9877, 0.901], ["O", 0.325, 0.3338, 0.7104], ["O", 0.2889, 0.1144, 0.9038], ["O", 0.6638, 0.8326, 0.6592], ["O", 0.1662, 0.5372, 0.7633], ["O", 0.6792, 0.8462, 0.9084], ["O", 0.594, 0.783, 0.8497], ["Hf", 0.9513, 0.3239, 0.8723], ["O", 0.5057, 0.4975, 0.6579], ["O", 0.1828, 0.3448, 0.9609], ["O", 0.5165, 0.5014, 0.9646], ["O", 0.6703, 0.5049, 0.7154], ["Ca", 0.2046, 0.5262, 0.9306], ["O", 0.9965, 0.01, 0.6588], ["Hf", 0.0357, 0.9332, 0.7473], ["Hf", 0.1226, 0.4856, 0.8099], ["Hf", 0.1939, 0.7567, 0.8609], ["O", 0.129, 0.2949, 0.8864], ["O", 0.9165, 0.0064, 0.7739], ["Hf", 0.6609, 0.1848, 0.9323], ["O", 0.6565, 0.9965, 0.7964], ["O", 0.8177, 0.1665, 0.6587], ["O", 0.0387, 0.5917, 0.7221], ["O", 0.3614, 0.6845, 0.6588], ["O", 0.4832, 0.0028, 0.9055], ["O", 0.3755, 0.6328, 0.7251], ["O", 0.7668, 0.3152, 0.8532], ["Ca", 0.4562, 0.1308, 0.8645], ["Hf", 0.7328, 0.978, 0.7554], ["O", 0.3523, 0.8544, 0.7073], ["Hf", 0.5052, 0.3621, 0.6889], ["Hf", 0.4951, 0.7834, 0.6935], ["O", 0.4958, 0.0224, 0.9615], ["O", 0.1813, 0.0808, 0.7794]]}, "structure_after_r2scan": {"lattice_angstrom": [[9.228, 5.328, 0.0], [-9.228, 5.328, 0.0], [0.0, 0.0, 44.121]], "sites_fractional": [["Si", 0.9984, 0.5036, 0.6221], ["Si", 0.1665, 0.8345, 0.6209], ["Si", 0.9999, 0.0015, 0.6209], ["Si", 0.164, 0.3321, 0.6218], ["Si", 0.3357, 0.6684, 0.6223], ["Si", 0.3323, 0.1681, 0.6206], ["Si", 0.4988, 0.5, 0.6214], ["Si", 0.6648, 0.8334, 0.6212], ["Si", 0.5001, 0.0022, 0.6206], ["Si", 0.6662, 0.3353, 0.6211], ["Si", 0.8316, 0.6672, 0.6207], ["Si", 0.832, 0.168, 0.6216], ["C", 0.1678, 0.6677, 0.6078], ["C", 0.3334, 0.0018, 0.6068], ["C", 0.1658, 0.1668, 0.6068], ["C", 0.3318, 0.4998, 0.6078], ["C", 0.5006, 0.8356, 0.6071], ["C", 0.4993, 0.3338, 0.6069], ["C", 0.6651, 0.6675, 0.6071], ["C", 0.8325, 0.0007, 0.6075], ["C", 0.6663, 0.1688, 0.607], ["C", 0.8316, 0.5012, 0.6069], ["C", 0.9989, 0.834, 0.6071], ["C", 0.9989, 0.3355, 0.608], ["Si", 0.167, 0.6665, 0.5646], ["Si", 0.3335, 0.0003, 0.564], ["Si", 0.1665, 0.1665, 0.5641], ["Si", 0.3327, 0.4998, 0.5646], ["Si", 0.5001, 0.8337, 0.5642], ["Si", 0.4998, 0.3332, 0.5641], ["Si", 0.6662, 0.6667, 0.5642], ["Si", 0.833, 1.0, 0.5643], ["Si", 0.6666, 0.1672, 0.5642], ["Si", 0.8328, 0.5, 0.5641], ["Si", 0.9997, 0.8333, 0.5642], ["Si", 0.9998, 0.3339, 0.5647], ["C", 0.1667, 0.5, 0.5499], ["C", 0.3333, 0.8333, 0.5499], ["C", 0.1667, 1.0, 0.5499], ["C", 0.3333, 0.3333, 0.5499], ["C", 0.5, 0.6667, 0.5499], ["C", 0.5, 0.1667, 0.5499], ["C", 0.6667, 0.5, 0.5499], ["C", 0.8333, 0.8333, 0.5499], ["C", 0.6667, 1.0, 0.5499], ["C", 0.8333, 0.3333, 0.5499], ["C", 0.0, 0.6667, 0.5499], ["C", 0.0, 0.1667, 0.5499], ["Si", 0.1667, 0.5, 0.507], ["Si", 0.3333, 0.8333, 0.507], ["Si", 0.1667, 1.0, 0.507], ["Si", 0.3333, 0.3333, 0.507], ["Si", 0.5, 0.6667, 0.507], ["Si", 0.5, 0.1667, 0.507], ["Si", 0.6667, 0.5, 0.507], ["Si", 0.8333, 0.8333, 0.507], ["Si", 0.6667, 1.0, 0.507], ["Si", 0.8333, 0.3333, 0.507], ["Si", 0.0, 0.6667, 0.507], ["Si", 0.0, 0.1667, 0.507], ["C", 0.1667, 0.6667, 0.4927], ["C", 0.3333, 0.0, 0.4927], ["C", 0.1667, 0.1667, 0.4927], ["C", 0.3333, 0.5, 0.4927], ["C", 0.5, 0.8333, 0.4927], ["C", 0.5, 0.3333, 0.4927], ["C", 0.6667, 0.6667, 0.4927], ["C", 0.8333, 0.0, 0.4927], ["C", 0.6667, 0.1667, 0.4927], ["C", 0.8333, 0.5, 0.4927], ["C", 0.0, 0.8333, 0.4927], ["C", 0.0, 0.3333, 0.4927], ["Si", 0.1667, 0.6667, 0.4499], ["Si", 0.3333, 0.0, 0.4499], ["Si", 0.1667, 0.1667, 0.4499], ["Si", 0.3333, 0.5, 0.4499], ["Si", 0.5, 0.8333, 0.4499], ["Si", 0.5, 0.3333, 0.4499], ["Si", 0.6667, 0.6667, 0.4499], ["Si", 0.8333, 0.0, 0.4499], ["Si", 0.6667, 0.1667, 0.4499], ["Si", 0.8333, 0.5, 0.4499], ["Si", 0.0, 0.8333, 0.4499], ["Si", 0.0, 0.3333, 0.4499], ["C", 1.0, 0.5, 0.4358], ["C", 0.1667, 0.8333, 0.4358], ["C", 0.0, 0.0, 0.4358], ["C", 0.1667, 0.3333, 0.4358], ["C", 0.3333, 0.6667, 0.4358], ["C", 0.3333, 0.1667, 0.4358], ["C", 0.5, 0.5, 0.4358], ["C", 0.6667, 0.8333, 0.4358], ["C", 0.5, 1.0, 0.4358], ["C", 0.6667, 0.3333, 0.4358], ["C", 0.8333, 0.6667, 0.4358], ["C", 0.8333, 0.1667, 0.4358], ["Si", 1.0, 0.5, 0.3928], ["Si", 0.1667, 0.8333, 0.3928], ["Si", 0.0, 0.0, 0.3928], ["Si", 0.1667, 0.3333, 0.3928], ["Si", 0.3333, 0.6667, 0.3928], ["Si", 0.3333, 0.1667, 0.3928], ["Si", 0.5, 0.5, 0.3928], ["Si", 0.6667, 0.8333, 0.3928], ["Si", 0.5, 1.0, 0.3928], ["Si", 0.6667, 0.3333, 0.3928], ["Si", 0.8333, 0.6667, 0.3928], ["Si", 0.8333, 0.1667, 0.3928], ["C", 0.1667, 0.6667, 0.3786], ["C", 0.3333, 0.0, 0.3786], ["C", 0.1667, 0.1667, 0.3786], ["C", 0.3333, 0.5, 0.3786], ["C", 0.5, 0.8333, 0.3786], ["C", 0.5, 0.3333, 0.3786], ["C", 0.6667, 0.6667, 0.3786], ["C", 0.8333, 0.0, 0.3786], ["C", 0.6667, 0.1667, 0.3786], ["C", 0.8333, 0.5, 0.3786], ["C", 0.0, 0.8333, 0.3786], ["C", 0.0, 0.3333, 0.3786], ["H", 0.1667, 0.6667, 0.3543], ["H", 0.3333, 0.0, 0.3543], ["H", 0.1667, 0.1667, 0.3543], ["H", 0.3333, 0.5, 0.3543], ["H", 0.5, 0.8333, 0.3543], ["H", 0.5, 0.3333, 0.3543], ["H", 0.6667, 0.6667, 0.3543], ["H", 0.8333, 0.0, 0.3543], ["H", 0.6667, 0.1667, 0.3543], ["H", 0.8333, 0.5, 0.3543], ["H", 0.0, 0.8333, 0.3543], ["H", 0.0, 0.3333, 0.3543], ["Si", 0.002, 0.5013, 0.9992], ["Si", 0.1622, 0.8283, 0.0006], ["Si", 0.0, 0.0016, 0.9998], ["Si", 0.1704, 0.334, 0.998], ["Si", 0.3372, 0.6687, 0.9984], ["Si", 0.3314, 0.1581, 0.0001], ["Si", 0.5004, 0.4967, 0.0015], ["Si", 0.6707, 0.8324, 0.0004], ["Si", 0.4999, 0.0004, 1.0], ["Si", 0.6694, 0.3312, 0.9996], ["Si", 0.8323, 0.665, 0.0004], ["Si", 0.8302, 0.1621, 0.9999], ["C", 0.1678, 0.6652, 0.014], ["C", 0.3312, 0.9938, 0.0145], ["C", 0.1684, 0.1665, 0.0135], ["C", 0.3345, 0.5003, 0.0139], ["C", 0.5038, 0.8351, 0.0132], ["C", 0.4997, 0.328, 0.0136], ["C", 0.667, 0.6648, 0.0147], ["C", 0.834, 0.9996, 0.0147], ["C", 0.6664, 0.1649, 0.0145], ["C", 0.8345, 0.4995, 0.0138], ["C", 0.9983, 0.8329, 0.0139], ["C", 0.9999, 0.3318, 0.0121], ["Si", 0.1669, 0.6662, 0.0568], ["Si", 0.3328, 0.9985, 0.0572], ["Si", 0.1671, 0.167, 0.0566], ["Si", 0.3331, 0.5, 0.0566], ["Si", 0.5007, 0.8337, 0.0566], ["Si", 0.4997, 0.3319, 0.0568], ["Si", 0.6668, 0.6665, 0.0573], ["Si", 0.8333, 0.0, 0.0572], ["Si", 0.6665, 0.1661, 0.0571], ["Si", 0.8336, 0.4998, 0.0568], ["Si", 0.9995, 0.8333, 0.0569], ["Si", 0.0001, 0.3331, 0.0562], ["C", 0.1667, 0.5, 0.0712], ["C", 0.3333, 0.8333, 0.0712], ["C", 0.1667, 1.0, 0.0712], ["C", 0.3333, 0.3333, 0.0712], ["C", 0.5, 0.6667, 0.0712], ["C", 0.5, 0.1667, 0.0712], ["C", 0.6667, 0.5, 0.0712], ["C", 0.8333, 0.8333, 0.0712], ["C", 0.6667, 1.0, 0.0712], ["C", 0.8333, 0.3333, 0.0712], ["C", 0.0, 0.6667, 0.0712], ["C", 0.0, 0.1667, 0.0712], ["Si", 0.1667, 0.5, 0.1141], ["Si", 0.3333, 0.8333, 0.1141], ["Si", 0.1667, 1.0, 0.1141], ["Si", 0.3333, 0.3333, 0.1141], ["Si", 0.5, 0.6667, 0.1141], ["Si", 0.5, 0.1667, 0.1141], ["Si", 0.6667, 0.5, 0.1141], ["Si", 0.8333, 0.8333, 0.1141], ["Si", 0.6667, 1.0, 0.1141], ["Si", 0.8333, 0.3333, 0.1141], ["Si", 0.0, 0.6667, 0.1141], ["Si", 0.0, 0.1667, 0.1141], ["C", 0.1667, 0.6667, 0.1284], ["C", 0.3333, 0.0, 0.1284], ["C", 0.1667, 0.1667, 0.1284], ["C", 0.3333, 0.5, 0.1284], ["C", 0.5, 0.8333, 0.1284], ["C", 0.5, 0.3333, 0.1284], ["C", 0.6667, 0.6667, 0.1284], ["C", 0.8333, 0.0, 0.1284], ["C", 0.6667, 0.1667, 0.1284], ["C", 0.8333, 0.5, 0.1284], ["C", 0.0, 0.8333, 0.1284], ["C", 0.0, 0.3333, 0.1284], ["Si", 0.1667, 0.6667, 0.1712], ["Si", 0.3333, 0.0, 0.1712], ["Si", 0.1667, 0.1667, 0.1712], ["Si", 0.3333, 0.5, 0.1712], ["Si", 0.5, 0.8333, 0.1712], ["Si", 0.5, 0.3333, 0.1712], ["Si", 0.6667, 0.6667, 0.1712], ["Si", 0.8333, 0.0, 0.1712], ["Si", 0.6667, 0.1667, 0.1712], ["Si", 0.8333, 0.5, 0.1712], ["Si", 0.0, 0.8333, 0.1712], ["Si", 0.0, 0.3333, 0.1712], ["C", 1.0, 0.5, 0.1853], ["C", 0.1667, 0.8333, 0.1853], ["C", 0.0, 0.0, 0.1853], ["C", 0.1667, 0.3333, 0.1853], ["C", 0.3333, 0.6667, 0.1853], ["C", 0.3333, 0.1667, 0.1853], ["C", 0.5, 0.5, 0.1853], ["C", 0.6667, 0.8333, 0.1853], ["C", 0.5, 1.0, 0.1853], ["C", 0.6667, 0.3333, 0.1853], ["C", 0.8333, 0.6667, 0.1853], ["C", 0.8333, 0.1667, 0.1853], ["Si", 1.0, 0.5, 0.2283], ["Si", 0.1667, 0.8333, 0.2283], ["Si", 0.0, 0.0, 0.2283], ["Si", 0.1667, 0.3333, 0.2283], ["Si", 0.3333, 0.6667, 0.2283], ["Si", 0.3333, 0.1667, 0.2283], ["Si", 0.5, 0.5, 0.2283], ["Si", 0.6667, 0.8333, 0.2283], ["Si", 0.5, 1.0, 0.2283], ["Si", 0.6667, 0.3333, 0.2283], ["Si", 0.8333, 0.6667, 0.2283], ["Si", 0.8333, 0.1667, 0.2283], ["C", 0.1667, 0.6667, 0.2426], ["C", 0.3333, 0.0, 0.2426], ["C", 0.1667, 0.1667, 0.2426], ["C", 0.3333, 0.5, 0.2426], ["C", 0.5, 0.8333, 0.2426], ["C", 0.5, 0.3333, 0.2426], ["C", 0.6667, 0.6667, 0.2426], ["C", 0.8333, 0.0, 0.2426], ["C", 0.6667, 0.1667, 0.2426], ["C", 0.8333, 0.5, 0.2426], ["C", 0.0, 0.8333, 0.2426], ["C", 0.0, 0.3333, 0.2426], ["H", 0.1667, 0.6667, 0.2668], ["H", 0.3333, 0.0, 0.2668], ["H", 0.1667, 0.1667, 0.2668], ["H", 0.3333, 0.5, 0.2668], ["H", 0.5, 0.8333, 0.2668], ["H", 0.5, 0.3333, 0.2668], ["H", 0.6667, 0.6667, 0.2668], ["H", 0.8333, 0.0, 0.2668], ["H", 0.6667, 0.1667, 0.2668], ["H", 0.8333, 0.5, 0.2668], ["H", 0.0, 0.8333, 0.2668], ["H", 0.0, 0.3333, 0.2668], ["O", 0.6815, 0.323, 0.9628], ["O", 0.8107, 0.147, 0.9048], ["O", 0.9241, 0.4365, 0.7873], ["Ca", 0.73, 0.213, 0.8031], ["Hf", 0.3143, 0.9916, 0.6866], ["Hf", 0.8344, 0.8377, 0.6868], ["O", 0.1819, 0.0326, 0.7116], ["O", 0.9828, 0.9944, 0.8404], ["Hf", 0.1353, 0.0858, 0.8727], ["Ca", 0.3416, 0.3083, 0.9332], ["Hf", 0.8869, 0.5557, 0.692], ["O", 0.8551, 0.621, 0.8453], ["O", 0.3437, 0.6795, 0.9621], ["O", 0.6041, 0.2812, 0.9034], ["O", 0.931, 0.0108, 0.7157], ["O", 0.1516, 0.8255, 0.758], ["O", 0.8279, 0.6611, 0.9625], ["O", 0.9861, 0.5167, 0.6585], ["O", 0.55, 0.4062, 0.8505], ["Hf", 0.9014, 0.6047, 0.8025], ["Hf", 0.515, 0.8319, 0.8834], ["O", 0.8126, 0.1784, 0.7559], ["O", 0.6633, 0.3357, 0.6592], ["Ca", 0.286, 0.9405, 0.8004], ["Ca", 0.3529, 0.4699, 0.8637], ["Hf", 0.6757, 0.1582, 0.6885], ["O", 0.5012, 0.0098, 0.6585], ["O", 0.6906, 0.8295, 0.9629], ["O", 0.6153, 0.7384, 0.7763], ["O", 0.8083, 0.1408, 0.9623], ["O", 0.4116, 0.8699, 0.8457], ["O", 0.6828, 0.4726, 0.7919], ["Hf", 0.7334, 0.4461, 0.8749], ["Hf", 0.8503, 0.0029, 0.9328], ["Hf", 0.305, 0.9665, 0.934], ["O", 0.1539, 0.3111, 0.6583], ["O", 0.3769, 0.8065, 0.7782], ["O", 0.3392, 0.5691, 0.8184], ["Hf", 0.2432, 0.7192, 0.7429], ["Ca", 0.8128, 0.8001, 0.8654], ["O", 0.1489, 0.8232, 0.9628], ["O", 0.991, 0.0087, 0.963], ["O", 0.2043, 0.9358, 0.8544], ["O", 0.1739, 0.8492, 0.6576], ["O", 0.4988, 0.169, 0.7047], ["Hf", 0.1192, 0.1771, 0.6921], ["O", 0.9337, 0.7563, 0.7115], ["O", 0.1008, 0.5067, 0.8563], ["O", 0.7826, 0.6192, 0.9061], ["Hf", 0.6625, 0.5995, 0.7552], ["O", 0.0085, 0.5188, 0.9615], ["O", 0.8136, 0.3459, 0.7096], ["O", 0.2659, 0.2315, 0.8351], ["O", 0.47, 0.5282, 0.9081], ["Hf", 0.2833, 0.4243, 0.7453], ["O", 0.8729, 0.7221, 0.7709], ["Hf", 0.9596, 0.3752, 0.7422], ["O", 0.1176, 0.6826, 0.8167], ["O", 0.3235, 0.6721, 0.8886], ["O", 0.4901, 0.1665, 0.8108], ["O", 0.3256, 0.1319, 0.963], ["Hf", 0.9634, 0.6344, 0.9318], ["O", 0.9846, 0.2601, 0.8284], ["O", 0.9207, 0.4659, 0.9022], ["Hf", 0.5051, 0.7806, 0.8081], ["O", 0.8308, 0.672, 0.6584], ["O", 0.3337, 0.1699, 0.6588], ["O", 0.1643, 0.3216, 0.7843], ["Hf", 0.6382, 0.6445, 0.934], ["Hf", 0.0663, 0.1266, 0.8046], ["O", 0.1435, 0.7711, 0.9069], ["O", 0.4548, 0.4347, 0.7677], ["O", 0.0841, 0.3048, 0.7225], ["O", 0.6712, 0.7592, 0.7193], ["Hf", 0.4683, 0.3341, 0.8091], ["O", 0.6368, 0.9813, 0.7127], ["O", 0.9685, 0.9725, 0.9013], ["O", 0.3262, 0.3221, 0.7106], ["O", 0.2891, 0.1015, 0.9039], ["O", 0.6647, 0.8275, 0.6593], ["O", 0.1679, 0.5237, 0.7631], ["O", 0.6791, 0.8311, 0.9081], ["O", 0.5987, 0.7733, 0.8491], ["Hf", 0.9535, 0.3096, 0.8724], ["O", 0.5043, 0.4927, 0.6582], ["O", 0.1817, 0.3409, 0.9612], ["O", 0.5127, 0.4948, 0.9645], ["O", 0.6706, 0.4975, 0.715], ["Ca", 0.2009, 0.5203, 0.9311], ["O", 0.996, 0.0024, 0.6588], ["Hf", 0.038, 0.9204, 0.7473], ["Hf", 0.1247, 0.4699, 0.8099], ["Hf", 0.197, 0.7418, 0.8612], ["O", 0.1308, 0.2789, 0.8868], ["O", 0.9171, 0.9908, 0.7738], ["Hf", 0.6617, 0.1751, 0.9325], ["O", 0.657, 0.9827, 0.7951], ["O", 0.8172, 0.1622, 0.6585], ["O", 0.0401, 0.5804, 0.7219], ["O", 0.3598, 0.6801, 0.6588], ["O", 0.4843, 0.9891, 0.9059], ["O", 0.3769, 0.6203, 0.7246], ["O", 0.7705, 0.3012, 0.8529], ["Ca", 0.456, 0.1175, 0.8645], ["Hf", 0.7351, 0.9633, 0.7542], ["O", 0.3524, 0.8454, 0.7075], ["Hf", 0.5062, 0.3552, 0.6883], ["Hf", 0.4941, 0.7732, 0.6932], ["O", 0.4955, 0.0164, 0.9618], ["O", 0.183, 0.0651, 0.7798]]}, "definitions": "The barrier for holes is the channel's valence edge less the insulator's, and that for electrons is the insulator's conduction edge less the channel's. By our own rule, the glass's valence edge passes over one filled level for every 20 anions, which in oxides usually puts it 0.2 to 0.7 eV under the highest, and with nitrogen can put it further. Its conduction edge passes over up to as many empty levels that are spread over fewer than ten atoms.", "run_times": ["r²SCAN and HSE06 on the channel's crystal (8 atoms): 8 s on 16 vCPUs (Intel Xeon).", "melt, quench and vibrations of the glass with PET-MAD, 6 runs (98 atoms): 2,226 to 2,984 s each on 4 vCPUs (AMD EPYC).", "r²SCAN relaxation of the glass in the DFT code, 6 runs (98 atoms): 132 to 1,008 s each on 16 vCPUs (AMD EPYC, Intel Xeon).", "levels of the glass in the DFT code, once with HSE06 and twice with dielectric-dependent PBE0, 6 runs (98 atoms): 414 to 530 s each on 16 vCPUs (AMD EPYC).", "melt and quench of the insulator on the channel with PET-MAD, 10 runs (278 atoms): 1,299 to 1,849 s each on 16 vCPUs (AMD EPYC).", "r²SCAN relaxation of the stack in the DFT code, 10 runs (374 atoms): 225 to 592 s each on 16 vCPUs (AMD EPYC, Intel Xeon)."]}